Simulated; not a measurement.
{"material": "amorphous SiO₂/largely crystalline HfO₂ with an oxide layer of 50% Al and 50% Hg", "family": "dipole layers between amorphous silica and largely crystalline hafnia", "design": {"dopant": "Hg", "codopant": "Al", "share": 50}, "added_cations_1e14_per_cm2": {"Al": 3.63, "Hg": 3.63}, "method": "Learned potentials made this structure. NEP89 quenched the two films, and PET-MAD relaxed them, and then, with every mass set to 25 u, melted the middle of the stack at 5000 K, held it at 3200 K for 4.5 ps, cooled it to 1400 K in 9 ps and then to 100 K, and relaxed it. r²SCAN at 500 eV (PAW, Γ point, dipole correction) then relaxed it for up to 12 steps, towards 0.12 eV/Å. Atoms tagged 0 stayed where the potentials put them, and those tagged 2 moved as one body. The undoped stacks' and crystalline oxides' values were calculated beforehand in the DFT code, with the same PAW files. A threshold shift is the vacuum step of a blank, which is the same stack with a layer of HfO₂, less this stack's.", "check_against_measurements": "This method missed its check: for six elements, differences between mean shifts were 0.32 V off, where 0.25 was allowed and predicting no change gives 0.44. That supports a large change's direction, and not its size. The other quantities are unchecked. Measured with Al alone, in other stacks: +40 mV for each 10¹⁴/cm² (Suarez-Segovia et al., IEEE Electron Device Letters), and +0.12 V for 0.56 nm of its oxide (Zheng et al., IEEE Transactions on Electron Devices, 2022). No measured shift was compared for Hg.", "limits": "There is no silicon channel, gate metal or fixed charge, and the layer was put at the interface by hand. The potentials have no explicit long-range electrostatics. PET-MAD's energies favour large dipoles more than r²SCAN's do, so it probably exaggerates differences between layers. The slab's free faces can set its gap. The melt's height is fixed by an assumed volume for each oxide, which the added thickness mostly repeats.", "note": "This is one small glass. Its step scatters from glass to glass by 0.6 to 1.2 V, depending on the layer, so only the mean of many is a prediction. A state's shares are as the DFT code divides it among the atoms, and another division would give other shares.", "zero_of_the_shifts": "The blank only adds HfO₂ to HfO₂, which should shift nothing, yet its vacuum step lies 0.26 ± 0.05 V from that of the stack with no layer, for an unknown cause. So the zero of these shifts is unsure by about that much, and those from the blank were mostly more negative than the measured ones.", "threshold_shift_of_all_cells_V": {"mean": -0.323, "standard_error": 0.075, "cells": 103, "mean_from_the_stack_with_no_layer": -0.052}, "r2SCAN": {"vacuum_step_hafnia_less_silica_eV": -0.858, "slab_gap_eV": 1.764, "highest_filled_state_shares": {"O": 0.94, "Si": 0.0, "Hf": 0.05, "Hg": 0.01, "Al": 0.0}, "lowest_empty_state_shares": {"O": 0.47, "Si": 0.01, "Hf": 0.02, "Hg": 0.48, "Al": 0.01}, "threshold_shift_V": -0.092, "largest_force_left_eV_per_angstrom": 0.235, "dopants": {"Al": {"effective_coordination_number": 4.06, "oxygen_bond_angstrom": 1.782, "share_of_its_oxygens_on_Si": 0.31, "share_of_its_oxygens_on_Hf": 0.54}, "Hg": {"effective_coordination_number": 3.0, "oxygen_bond_angstrom": 2.212, "share_of_its_oxygens_on_Si": 0.36, "share_of_its_oxygens_on_Hf": 0.45}}, "Si_O_Si_bridges": 44, "oxygens_on_one_Si": 8, "O_O_bonds": 0}, "structure_from_the_learned_potentials": {"cell_angstrom": [10.5, 10.5, 29.0], "elements": "O O O O Si O O Si O O O Si O O Si O O Si O O O O O O O O O O Si O Si O Si O O Si O Si O O O O Si O Si O O Si O O Si Si Si O O Si O O O O O Si Si O Si Si O Si Si Si O O O O O O O O O O Hf Hf Hf Hf Hf O Hf O O Hf Hf O O O O O O O O Hf O O O Hf Hf O Hf O O Hf Hf O Hf O O Hf O O O O O O Hf O O Hf Hf Hf O O Hf Hf Hf O Hf O O O O O O O O O O Hg Al O O O Al Al O Hg O O O O O Hg Al Hg", "tags": "010000101011000010001100101101100111011101101010101010001111111000110110212121212221211122121222221122121221111222212111122112112111222211111221111111111111111111", "positions_angstrom": [[1.927, 1.31, 7.809], [7.939, 6.819, 14.792], [3.949, 4.829, 6.037], [0.362, 1.265, 5.688], [1.901, 1.433, 6.176], [4.692, 8.739, 5.553], [6.849, 6.073, 12.868], [2.369, 4.428, 6.167], [9.504, 0.582, 12.122], [0.579, 6.617, 7.611], [2.983, 3.252, 11.526], [5.852, 5.416, 11.855], [9.398, 4.539, 7.388], [5.057, 4.369, 8.238], [8.849, 8.543, 6.233], [2.846, 0.21, 5.661], [2.051, 7.593, 13.767], [0.757, 1.27, 8.925], [10.086, 7.746, 5.512], [2.122, 8.178, 6.032], [0.568, 9.065, 12.187], [9.173, 5.698, 12.173], [7.41, 8.107, 5.6], [7.438, 3.297, 8.614], [5.301, 2.763, 10.217], [5.612, 6.641, 6.847], [4.845, 7.895, 9.649], [2.908, 8.385, 11.373], [5.364, 5.053, 6.807], [0.456, 3.56, 12.312], [4.484, 2.719, 11.61], [6.166, 9.104, 7.671], [8.04, 3.655, 7.137], [1.529, 1.118, 12.073], [10.455, 5.076, 9.715], [8.655, 8.422, 9.375], [9.86, 1.13, 8.12], [0.422, 0.033, 11.581], [4.525, 1.178, 12.053], [0.995, 2.519, 9.912], [2.357, 2.89, 5.614], [7.715, 9.427, 10.01], [8.383, 5.611, 13.639], [6.804, 4.389, 6.326], [1.452, 2.655, 11.492], [1.598, 4.3, 7.623], [5.325, 9.076, 11.987], [5.981, 8.136, 6.364], [6.956, 0.744, 11.912], [1.528, 5.65, 5.413], [5.588, 0.084, 11.38], [9.491, 1.085, 6.533], [6.107, 3.85, 9.359], [8.904, 10.156, 6.082], [3.611, 9.394, 7.859], [0.962, 7.053, 6.094], [6.482, 5.03, 10.413], [1.078, 6.554, 11.538], [9.466, 7.359, 10.196], [0.602, 10.472, 9.94], [4.585, 6.397, 11.719], [8.141, 0.328, 12.965], [4.43, 7.93, 11.22], [8.875, 8.168, 7.807], [4.966, 9.235, 8.75], [0.256, 5.11, 8.126], [5.305, 3.917, 12.565], [10.152, 6.085, 10.975], [3.306, 9.262, 6.26], [1.651, 7.869, 12.269], [5.176, 10.472, 9.791], [8.444, 2.309, 6.313], [2.64, 6.509, 23.525], [2.635, 0.121, 19.898], [2.636, 1.26, 23.528], [4.1, 8.332, 18.539], [6.137, 8.949, 23.584], [9.486, 8.284, 16.586], [4.385, 1.299, 21.574], [9.406, 7.736, 19.334], [9.638, 5.138, 22.054], [4.388, 2.552, 23.158], [0.889, 7.801, 23.156], [9.281, 6.344, 16.382], [7.886, 7.802, 23.155], [4.845, 7.65, 14.606], [4.541, 6.635, 19.454], [6.421, 7.819, 19.396], [7.887, 1.302, 21.573], [0.888, 2.551, 23.156], [9.871, 9.33, 18.226], [2.638, 8.95, 23.587], [9.804, 5.419, 14.678], [0.889, 4.023, 21.768], [0.884, 1.3, 21.572], [2.638, 3.7, 23.585], [9.636, 6.506, 23.526], [7.885, 6.551, 21.571], [0.857, 0.297, 17.86], [2.642, 9.616, 17.924], [6.136, 6.508, 23.526], [9.638, 3.697, 23.579], [9.676, 0.089, 19.987], [2.64, 10.388, 22.059], [6.672, 8.427, 14.814], [6.137, 1.259, 23.528], [6.138, 5.138, 22.055], [6.313, 2.655, 19.5], [0.344, 5.703, 17.515], [7.892, 6.419, 19.49], [4.35, 1.667, 19.361], [7.887, 9.274, 21.768], [6.138, 10.388, 22.058], [9.638, 8.946, 23.579], [6.138, 3.7, 23.582], [7.883, 1.318, 19.358], [4.386, 6.549, 21.569], [6.196, 7.72, 16.728], [5.624, 4.834, 15.581], [9.639, 2.43, 18.99], [4.531, 2.927, 17.733], [4.387, 4.022, 21.768], [4.387, 7.8, 23.156], [5.664, 2.174, 14.835], [4.41, 0.288, 17.861], [7.888, 2.552, 23.156], [5.988, 9.356, 18.039], [6.175, 3.957, 17.907], [4.388, 9.272, 21.769], [2.533, 2.634, 19.436], [0.948, 1.517, 19.51], [0.745, 6.45, 19.342], [9.639, 10.388, 22.056], [0.892, 9.274, 21.769], [2.638, 5.137, 22.056], [7.887, 4.024, 21.767], [6.094, 0.118, 19.866], [9.634, 5.314, 20.008], [6.173, 5.252, 19.928], [7.959, 10.202, 18.11], [2.806, 9.37, 15.993], [9.638, 1.256, 23.528], [0.887, 6.549, 21.571], [7.9, 5.451, 17.657], [6.439, 10.131, 15.954], [9.911, 2.87, 16.846], [3.122, 7.967, 15.033], [4.919, 5.618, 17.823], [7.822, 9.343, 13.473], [2.645, 5.813, 19.824], [6.144, 3.793, 14.303], [6.996, 1.284, 15.65], [1.64, 2.848, 15.858], [2.242, 4.805, 16.112], [7.384, 2.31, 17.09], [8.198, 1.263, 14.322], [3.201, 6.588, 16.157], [1.241, 8.276, 18.587], [7.819, 4.075, 13.951], [10.173, 3.04, 14.199], [5.024, 6.397, 16.191], [3.648, 2.126, 15.653]]}, "structure_after_r2SCAN": {"cell_angstrom": [10.5, 10.5, 29.0], "elements": "O O O O Si O O Si O O O Si O O Si O O Si O O O O O O O O O O Si O Si O Si O O Si O Si O O O O Si O Si O O Si O O Si Si Si O O Si O O O O O Si Si O Si Si O Si Si Si O O O O O O O O O O Hf Hf Hf Hf Hf O Hf O O Hf Hf O O O O O O O O Hf O O O Hf Hf O Hf O O Hf Hf O Hf O O Hf O O O O O O Hf O O Hf Hf Hf O O Hf Hf Hf O Hf O O O O O O O O O O Hg Al O O O Al Al O Hg O O O O O Hg Al Hg", "tags": "010000101011000010001100101101100111011101101010101010001111111000110110212121212221211122121222221122121221111222212111122112112111222211111221111111111111111111", "positions_angstrom": [[1.927, 1.31, 7.809], [8.295, 6.576, 14.637], [3.949, 4.829, 6.037], [0.362, 1.265, 5.688], [1.901, 1.433, 6.176], [4.692, 8.739, 5.553], [6.925, 5.967, 12.869], [2.369, 4.428, 6.167], [9.549, 0.427, 11.83], [0.579, 6.617, 7.611], [3.031, 3.182, 11.37], [5.873, 5.343, 11.876], [9.398, 4.539, 7.388], [5.057, 4.369, 8.238], [8.849, 8.543, 6.233], [2.846, 0.21, 5.661], [2.199, 7.452, 13.688], [0.757, 1.27, 8.925], [10.086, 7.746, 5.512], [2.122, 8.178, 6.032], [0.669, 9.008, 12.179], [9.259, 5.494, 12.115], [7.41, 8.107, 5.6], [7.438, 3.297, 8.614], [5.357, 2.679, 10.171], [5.612, 6.641, 6.847], [4.904, 7.865, 9.619], [2.941, 8.301, 11.276], [5.364, 5.053, 6.807], [0.702, 3.507, 12.466], [4.515, 2.652, 11.536], [6.166, 9.104, 7.671], [8.04, 3.655, 7.137], [1.579, 1.038, 12.033], [10.484, 5.029, 9.704], [8.619, 8.358, 9.372], [9.86, 1.13, 8.12], [0.541, -0.074, 11.464], [4.55, 1.137, 12.06], [0.918, 2.484, 9.962], [2.357, 2.89, 5.614], [7.694, 9.371, 10.014], [8.467, 5.301, 13.539], [6.804, 4.389, 6.326], [1.525, 2.588, 11.484], [1.598, 4.3, 7.623], [5.321, 9.017, 11.982], [5.981, 8.136, 6.364], [6.976, 0.639, 11.882], [1.528, 5.65, 5.413], [5.574, 0.022, 11.381], [9.491, 1.085, 6.533], [6.107, 3.828, 9.344], [8.904, 10.156, 6.082], [3.611, 9.394, 7.859], [0.962, 7.053, 6.094], [6.481, 4.981, 10.423], [1.09, 6.511, 11.499], [9.421, 7.295, 10.205], [0.758, 10.398, 9.845], [4.632, 6.35, 11.724], [8.243, 0.05, 12.706], [4.471, 7.863, 11.177], [8.875, 8.168, 7.807], [4.966, 9.235, 8.75], [0.256, 5.11, 8.126], [5.282, 3.831, 12.53], [10.174, 6.037, 10.938], [3.306, 9.262, 6.26], [1.731, 7.789, 12.223], [5.145, 10.456, 9.802], [8.444, 2.309, 6.313], [3.028, 6.057, 23.342], [3.015, -0.316, 19.708], [3.024, 0.808, 23.345], [4.484, 7.913, 18.339], [6.526, 8.497, 23.401], [9.915, 7.919, 16.342], [4.773, 0.847, 21.391], [9.76, 7.286, 19.036], [10.027, 4.686, 21.871], [4.776, 2.101, 22.975], [1.278, 7.349, 22.972], [9.568, 5.981, 16.24], [8.275, 7.35, 22.972], [5.072, 7.373, 14.454], [4.917, 6.225, 19.288], [6.808, 7.399, 19.181], [8.276, 0.85, 21.39], [1.277, 2.099, 22.973], [10.244, 8.922, 17.991], [3.027, 8.498, 23.404], [9.804, 4.802, 14.639], [1.278, 3.571, 21.584], [1.272, 0.849, 21.389], [3.027, 3.249, 23.402], [10.025, 6.054, 23.343], [8.274, 6.1, 21.388], [1.24, -0.109, 17.676], [3.01, 9.182, 17.812], [6.525, 6.056, 23.342], [10.027, 3.245, 23.396], [10.071, -0.352, 19.799], [3.029, 9.936, 21.876], [6.912, 8.092, 14.585], [6.526, 0.808, 23.345], [6.526, 4.686, 21.872], [6.73, 2.206, 19.195], [0.665, 5.258, 17.289], [8.261, 5.992, 19.332], [4.757, 1.249, 19.2], [8.276, 8.823, 21.585], [6.526, 9.936, 21.875], [10.027, 8.494, 23.396], [6.527, 3.248, 23.399], [8.284, 0.854, 19.266], [4.774, 6.098, 21.386], [6.524, 7.359, 16.509], [5.921, 4.527, 15.432], [9.996, 1.991, 18.785], [4.901, 2.504, 17.502], [4.776, 3.571, 21.585], [4.776, 7.348, 22.973], [5.819, 1.816, 14.673], [4.79, -0.105, 17.69], [8.277, 2.101, 22.973], [6.372, 8.955, 17.853], [6.534, 3.604, 17.655], [4.776, 8.821, 21.586], [2.922, 2.183, 19.23], [1.325, 1.08, 19.338], [1.118, 6.005, 19.141], [10.028, 9.936, 21.873], [1.28, 8.822, 21.586], [3.027, 4.686, 21.872], [8.276, 3.572, 21.584], [6.474, -0.312, 19.694], [10.017, 4.882, 19.809], [6.539, 4.813, 19.722], [8.333, 9.836, 17.91], [3.176, 9.13, 15.844], [10.027, 0.804, 23.345], [1.275, 6.097, 21.388], [8.214, 5.07, 17.476], [6.776, 9.804, 15.748], [10.326, 2.685, 16.756], [3.378, 7.695, 14.895], [5.231, 5.239, 17.639], [7.978, 9.064, 13.189], [3.015, 5.395, 19.619], [6.222, 3.436, 14.151], [7.208, 0.993, 15.444], [1.758, 2.591, 15.633], [2.512, 4.465, 15.797], [7.814, 2.165, 16.657], [8.445, 0.95, 14.11], [3.465, 6.243, 15.949], [1.608, 7.838, 18.387], [7.816, 3.766, 13.555], [9.864, 2.541, 13.713], [5.292, 6.07, 16.04], [3.792, 1.525, 15.802]]}, "run_times": ["melt and quench of 2 cells with the learned potential PET-MAD, 64 runs (162 atoms): 2,296 to 6,358 s each on 4 vCPUs (AMD EPYC, Intel Xeon).", "r²SCAN relaxation, 126 runs (162 atoms): 115 to 1,462 s each on 16 vCPUs (AMD EPYC, Intel Xeon).", "HSE06 single point, 4 runs (162 atoms): 617 to 666 s each on 16 vCPUs (AMD EPYC)."]}